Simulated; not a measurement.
{"formula": "Tl2SiSe3", "space_group": "P-1", "property": "lattice thermal conductivity", "of": {"temperature_K": 600}, "method": {"name": "the phonons' Boltzmann equation with three-phonon, four-phonon and isotope scattering, and wave-like tunnelling between branches, on forces from r²SCAN+rVV10", "program": "The DFT code, phono3py 4.13 and FourPhonon 1.3, with our own scripts for the force constants", "known_error": "In our tests near 300 K, some in PBEsol, crystals that were too anharmonic for this method or had imaginary modes came out at 0.3 to 4 times the measured value."}, "notes": ["The crystal is taken as perfectly ordered, and any mixing of its elements on one kind of site, as in a solid solution, would usually lower the conductivity, and greatly if their masses differ widely.", "An element's sites are numbered in the order in which the structure lists them.", "Wavevectors q are in the reciprocal axes of the conventional cell.", "The vibrations are calculated without spin–orbit coupling, which can shift them with such heavy atoms.", "The remaining notes are on the crystal's structure and ground state.", "The gap in r²SCAN+rVV10 is typically 20 to 30% too narrow, by our tests."], "caution": "Some of these results are doubtful; see the notes after them.", "structure": {"cell": {"a": 6.802, "b": 6.878, "c": 8.693, "alpha": 111.47, "beta": 91.04, "gamma": 112.92}, "sites": [["Tl", "2i", 0.0598, 0.3888, 0.1686], ["Tl", "2i", 0.3216, 0.2461, 0.6048], ["Si", "2i", 0.4537, 0.0681, 0.1814], ["Se", "2i", 0.1145, 0.984, 0.2299], ["Se", "2i", 0.2849, 0.7407, 0.59], ["Se", "2i", 0.4733, 0.7358, 0.9947]], "relaxed_in": "r²SCAN+rVV10", "starting_structure": "a calculated one from the Materials Project"}, "values": {"conductivity_W_per_m_K": null}, "ground_state": {"method": "r²SCAN+rVV10", "program": "dft", "energy_above_hull_meV_per_atom": 0, "magnetic_order": "none"}, "notes_on_the_results": {"notes": ["The conductivity isn't settled, since at 600 K the calculated widths of its phonons are on average 20.9% of their frequencies, counting none as over 100%, and we trust this perturbation theory only up to 8%. Without four-phonon scattering, whose calculated rates are unsure once they are so high, the mean width would be 12.4%. The fitted force constants give no imaginary phonon.", "The solution itself came to 0.24 W/(m K), as a mean over directions. That and the figures below may be far off, and count as no values. In our tests, crystals that were too anharmonic mostly came out at 0.4 to 0.9 times their measured conductivities, but CuI at 4 times. The force constants were fitted to the forces in 142 randomly displaced supercells, with Born charges found by perturbation theory with r²SCAN.", "By direction, the solution came to 0.22 W/(m K) along a, 0.21 along b and 0.29 along c, and its principal values are 0.19, 0.21 and 0.31. The lowest lies 28° from the normal to b and c.", "The heat capacity is 1.43 MJ/(m³ K). In displacements as large as classical thermal motion's, the cubic forces are 27% of the harmonic ones. The strongest bonds set that figure, which says little of a loosely held atom. Over all the modes, most of which carry little heat, the phonons' widths are on average 20.9% of their frequencies, and would be 12.4% without four-phonon scattering. Four-phonon collisions make 30% of the scattering of those that carry the heat.", "Half of the heat is carried by phonons below 16 cm⁻¹, and nine tenths below 123, in a spectrum that reaches 466 and whose widest gap runs from 232 to 312. Half is carried by free paths of over 3.4 nm, in modes that hold 0.57% of the heat capacity. Half is carried by phonons that are faster than 1.2 km/s, and half by those that live longer than 2.7 ps. These medians follow whichever modes still carry the heat, so more scattering can raise them.", "By frequency, in steps of 50 cm⁻¹ from zero, the shares of the heat are 78, 9, 5, 1, 1, 0, 0 and 3%, with 3% above 400. By branch, counted from the lowest at each wavevector, the first 6 carry 27, 24, 18, 1, 1 and 1%, and the other 30 together 26%.", "These are the 8 modes with the largest shares of the heat on this mesh of 847 wavevectors, each with its number of equivalent wavevectors, its frequency, speed and lifetime, and their joint share: branch 2 at q = (1/11, 0, 0), ×2, 7 cm⁻¹, 2.0 km/s, 13 ps, 2.7%; branch 1 at q = (0, 1/11, 0), ×2, 5 cm⁻¹, 1.6 km/s, 18 ps, 2.5%; branch 3 at q = (1/11, 0, 0), ×2, 11 cm⁻¹, 2.4 km/s, 8.2 ps, 2.4%; branch 2 at q = (0, 0, 1/7), ×2, 8 cm⁻¹, 1.8 km/s, 12 ps, 2.3%; branch 3 at q = (0, 1/11, −1/7), ×2, 14 cm⁻¹, 2.2 km/s, 6.8 ps, 2.0%; branch 3 at q = (0, 1/11, 0), ×2, 12 cm⁻¹, 2.2 km/s, 7.2 ps, 1.9%; branch 3 at q = (0, 0, 1/7), ×2, 16 cm⁻¹, 2.5 km/s, 4.5 ps, 1.7%; branch 3 at q = (1/11, −1/11, 0), ×2, 12 cm⁻¹, 2.2 km/s, 6.2 ps, 1.6%. The modes nearest Γ also stand for the longer waves that the mesh misses, so their shares, and those of the lowest frequencies, depend on the mesh. The four-phonon rates are sampled at random, so the lifetime and share of a mode that is scattered mostly that way can be far off.", "It would be 21% higher without four-phonon scattering, 1% higher with one isotope of each element, and the same by relaxation times, which treat every collision as resisting the flow. Tunnelling between modes gives 61% of it, or 0.14 W/(m K), which is left out of the shares of the heat above. Our own correction for the longest sound waves, which phono3py's mesh samples poorly, gives 6% of the conductivity. In grains of 100 nm, whose walls scatter every phonon, it is 0.23 W/(m K), or 96% as much. That includes 0.14 W/(m K) of tunnelling, which was calculated again with the walls' scattering added to the modes' widths. Of the heat in those grains, tunnelling aside, half is carried below 17 cm⁻¹ and nine tenths below 125, and the lowest three branches carry 67%. With tunnelling, the conductivity within such a grain is 0.21 W/(m K) along a, 0.20 along b and 0.28 along c. Tunnelling isn't calculated again for the mean values without four-phonon scattering and with one isotope of each element, but is held at 0.14 W/(m K).", "By the fitted force constants, the lowest optical mode at Γ is 27 cm⁻¹, with 85% of its kinetic energy on Tl (58% on Tl1 and 27% on Tl2) and 14% on Se (11% on Se1); and the lowest mode of the waves that double the cell, at q = (1/2, 0, 0), is 11 cm⁻¹, with 69% of its kinetic energy on Tl (53% on Tl1 and 16% on Tl2) and 31% on Se (22% on Se1). Under 40 cm⁻¹ the fit can be off by tens of cm⁻¹, and can hide a weak instability. A mode can be low because its atoms are heavy, so these shares needn't show which atom is held most loosely.", "At 600 K its phonons are strongly damped. Heat then also shifts their frequencies, which is left out, and can change the value by a third or more.", "A separate calculation of its harmonic spectrum, by frozen waves, found no imaginary mode at its own wavevectors."]}, "run_times": {"this_property": ["Drawing of randomly displaced supercells: 2 s on 4 vCPUs (AMD EPYC).", "r²SCAN+rVV10 single point, 138 runs: from 16 s (36 atoms, 6 k-points) to 4.3 min (48 atoms, 2×2×2 k-mesh) on 4 vCPUs, summing to 2.0 h.", "r²SCAN+rVV10 single point, 2 runs (60 atoms, 6 k-points): 4 s each on one H100 GPU.", "r²SCAN+rVV10 single point, 6 runs: from 6 s to 25 s (both of those: 36 atoms, 6 k-points) on 16 vCPUs, summing to 92 s.", "r²SCAN DFPT permittivity and Born charges with their ground state (12 atoms, 48 k-points, further k-points of its own for the field's response): 3.3 min on 4 vCPUs (Intel Xeon 6975P-C).", "phono3py and FourPhonon, phonon Boltzmann transport with three-phonon scattering and randomly sampled four-phonon processes, after a fit of force constants to given forces (12 atoms, 847 three-phonon q-points): 9.6 min on 16 vCPUs (AMD EPYC).", "Together these used 11 vCPU-hours and 7 s of an H100."]}}